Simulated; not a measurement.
{"formula": "KSnPS4", "space_group": "P2_1/c", "property": "orbital make-up of the electronic states", "method": {"name": "r²SCAN, with Löwdin's projections of the states", "program": "our DFT code", "known_error": "In our tests on 61 crystals, our DFT code and VASP agreed within 0.05 eV on a centre and 1 point on a share nine times in ten, but another choice of orbitals often changes a share by 10 to 60% of itself, and typically moves a centre by 0.1 eV, or by 0.3 for an early metal's d and 0.7 for a metal's p."}, "notes": ["Our DFT code projects the states on free atoms' orbitals, made orthogonal by Löwdin's method, and our own script averages over energy, so counts and shares are approximate.", "A shell's centre is the mean energy of the middle 80% of its filled states, over all its element's atoms, and its marks are the means around their 10% and 90% points. Its count includes its share of the bonds, so a formally empty shell has one too.", "Energies are from the valence-band top, and states are counted down to −17 eV. A shell may have gaps between its marks, so its centre is a mean and needn't be a level. Weight in a distant band can pull a mark far out, and the centre too.", "The shares of the highest filled and the lowest empty state are means over any states that are degenerate with them. Those within 0.3 eV can differ, since a flatter band nearby can outweigh that state.", "The rest of the states lies in shells that aren't named, such as most elements' outer s, or in no orbital, as between the atoms. Most metals' empty p shells aren't projected on, so their neighbours' counts and shares take in part of that weight.", "These states are calculated without spin–orbit coupling, which would split Sn 5p.", "The remaining notes are on the crystal's structure and ground state.", "The gap in r²SCAN is typically 20 to 30% too narrow, by our tests."], "caution": "The crystal's structure or ground state is in some doubt; see the notes after the results.", "structure": {"cell": {"a": 6.928, "b": 12.227, "c": 11.417, "beta": 128.96}, "sites": [["K", "4e", 0.1074, 0.1049, 0.3716], ["Sn", "4e", 0.299, 0.6285, 0.6148], ["P", "4e", 0.3437, 0.1621, 0.1336], ["S", "4e", 0.1293, 0.2354, 0.6458], ["S", "4e", 0.127, 0.0833, 0.9276], ["S", "4e", 0.3886, 0.75, 0.8494], ["S", "4e", 0.4911, 0.5466, 0.1963]], "relaxed_in": "r²SCAN", "starting_structure": "a measured one from the Crystallography Open Database"}, "values": {"filled_shells": {"K 3p": {"electrons_per_atom": 6.0, "centre_eV": -13.59, "lower_mark_eV": -13.7, "upper_mark_eV": -13.3}, "Sn 5s": {"electrons_per_atom": 1.9, "centre_eV": -4.92, "lower_mark_eV": -8.3, "upper_mark_eV": -0.4}, "Sn 5p": {"electrons_per_atom": 1.6, "centre_eV": null, "lower_mark_eV": null, "upper_mark_eV": -1.1}, "P 3p": {"electrons_per_atom": 2.8, "centre_eV": null, "lower_mark_eV": null, "upper_mark_eV": -4.7}, "S 3p": {"electrons_per_atom": 4.6, "centre_eV": -2.63, "lower_mark_eV": -6.2, "upper_mark_eV": -0.8}}, "shares_within_0.3_eV_of_the_valence_band_top_percent": {"S 3p": 65, "Sn 5s": 25, "Sn 5p": 6, "P 3p": 1, "the rest": 3}, "shares_within_0.3_eV_of_the_conduction_band_bottom_percent": {"Sn 5p": 37, "S 3p": 28, "P 3p": 7, "Sn 5s": 1, "the rest": 26}, "shares_of_the_highest_filled_state_percent": {"S 3p": 64, "Sn 5s": 26, "Sn 5p": 5, "P 3p": 2, "the rest": 3}, "shares_of_the_lowest_empty_state_percent": {"Sn 5p": 35, "S 3p": 24, "P 3p": 10, "Sn 5s": 2, "the rest": 28}}, "ground_state": {"method": "r²SCAN", "program": "our DFT code", "energy_above_hull_meV_per_atom": 0, "magnetic_order": "none"}, "notes_on_the_results": {"notes": ["Part of Sn 5p lies far down, among the s bands, which pull its lower mark down to −12.2 eV, and can pull its centre too, which comes out at −3.72 eV, so neither is given as a value.", "Part of P 3p lies far down, among the s bands, which pull its lower mark down to −13.2 eV, and can pull its centre too, which comes out at −8.01 eV, so neither is given as a value.", "The highest energy at which K 3p holds most of the states is −13.52 eV, and the next band begins 0.15 eV above that.", "The remaining notes are on the crystal's structure and ground state.", "Its volume ends 8% larger than in the measured structure from which it began, which is beyond the usual error."]}, "run_times": {"this_property": ["Our DFT code, r²SCAN single point with density of states (28 atoms, 36 k-points, 280-point k-mesh for the density of states): 75 s on 16 vCPUs (AMD EPYC)."]}}